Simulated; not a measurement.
{"formula": "LiRuO2", "space_group": "Pnnm", "property": "Mössbauer parameters", "of": {"nucleus": "99Ru"}, "method": {"name": "r²SCAN", "program": "dft", "known_error": "In our tests its isomer shifts missed 11 measured ones by 0.06 mm/s on average, of a range of 1.9."}, "notes": ["The parameters are for atoms at rest. Velocities are for the γ ray of 89.4 keV. The coupling is eQVzz, for the excited level's tabulated quadrupole moment Q of +231 mb (Stone, IAEA, INDC(NDS)-0833, 2021).", "The hyperfine field rests on the calculated magnetic order, leaves out its orbital and dipolar parts, which can be as large, and isn't given as a value. In our tests on two oxides, with parallel spins, it was 0.9 and 2.9 times the measured one.", "The isomer shift is against Ru metal, from the density at the nucleus by a straight line that is fitted to the measured shifts of 11 sites. Four of those are complex ions, which we calculated in salts of our own choice. We haven't compared this nucleus's calculated couplings with measured ones.", "The gradients are those of the magnetic state, whose order, uneven filling of the orbitals or slight distortion can give a site a gradient or an asymmetry that the structure's symmetry forbids.", "The remaining notes are on the crystal's structure and ground state.", "Without a U, r²SCAN can turn an insulating oxide or halide with moments into a metal.", "r²SCAN can give a metal moments that are too large, or that the real one lacks, and can choose the wrong order."], "caution": "The crystal's structure or ground state is in some doubt; see the notes after the results.", "values": {"sites": {"Ru": {"isomer_shift_mm_per_s": -0.6, "quadrupole_coupling_mm_per_s": -0.81, "Vzz_1e21_V_per_m2": -10.4, "asymmetry": 0.52, "Vzz_axis": "towards a neighbouring O", "contact_hyperfine_field_T": null}}}, "structure": {"cell": {"a": 4.978, "b": 5.083, "c": 2.743}, "sites": [["Li", "2a", 0, 0, 0], ["Ru", "2c", 0, 0.5, 0], ["O", "4g", 0.3297, 0.2516, 0]], "relaxed_in": "r²SCAN", "starting_structure": "a calculated one from the Materials Project"}, "ground_state": {"method": "r²SCAN", "program": "dft", "energy_above_hull_meV_per_atom": 93, "magnetic_order": "ferromagnetic", "kind_of_order_is_decided_in_this_method": false}, "notes_on_the_results": {"notes": ["At Ru the calculation gives a contact hyperfine field of −2.8 T, counted as positive along the crystal's net spin moment.", "By Löwdin's projections, Ru's d orbitals hold 6.64 electrons, and dxy + dx²−y² − (dxz + dyz)/2 − dz² is −0.31, with z along the axis of Vzz. These counts move charge from anions to cations, so they compare only between sites with like neighbours, and to about 0.03 electron. A positive imbalance makes Vzz more positive, but uneven p orbitals, which aren't counted, often outweigh it.", "The remaining notes are on the crystal's structure and ground state.", "The magnetic order is undecided, since the lowest states are too close to rank with confidence."]}, "run_times": {"this_property": ["r²SCAN single point with electric field gradients, 2 runs (8 atoms, spin-polarised): 39 s (2,592 k-points) and 60 s (5,544 k-points) on 16 vCPUs (AMD EPYC).", "r²SCAN single point (8 atoms, 1,274 k-points, spin-polarised): 32 s on 16 vCPUs (AMD EPYC).", "Together these used 35 vCPU-minutes."]}}